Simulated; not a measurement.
{"material": "amorphous SiO₂/largely crystalline HfO₂ with an oxide layer of 50% Dy and 50% Nd", "family": "dipole layers between amorphous silica and largely crystalline hafnia", "design": {"dopant": "Dy", "codopant": "Nd", "share": 50}, "added_cations_1e14_per_cm2": {"Dy": 3.63, "Nd": 3.63}, "method": "Learned potentials made this structure. NEP89 quenched the two films, and PET-MAD relaxed them, and then, with every mass set to 25 u, melted the middle of the stack at 5000 K, held it at 3200 K for 4.5 ps, cooled it to 1400 K in 9 ps and then to 100 K, and relaxed it. r²SCAN in our DFT code at 500 eV (PAW, Γ point, dipole correction) then relaxed it for up to 12 steps, towards 0.12 eV/Å. Atoms tagged 0 stayed where the potentials put them, and those tagged 2 moved as one body. The undoped stacks' and crystalline oxides' values were calculated beforehand in our DFT code, with the same PAW files. A threshold shift is the vacuum step of a blank, which is the same stack with a layer of HfO₂, less this stack's. The learned potential is poor for open 4f shells, so it melted Y in place of Dy, and only the DFT relaxation tells the two apart. There Dy is trivalent, with its 4f electrons held in the core, so their levels are left out of the gap. The learned potential is poor for open 4f shells, so it melted La in place of Nd, and only the DFT relaxation tells the two apart. There Nd is trivalent, with its 4f electrons held in the core, so their levels are left out of the gap.", "check_against_measurements": "This method missed its check: for six elements, differences between mean shifts were 0.32 V off, where 0.25 was allowed and predicting no change gives 0.44. That supports a large change's direction, and not its size. The other quantities are unchecked. Measured with Dy alone, in other stacks: about −0.25 V from a 1 nm cap, of which an unknown share reached the interface (Van Elshocht et al., Journal of Vacuum Science and Technology B 27, 209, 2009). No measured shift was compared for Nd.", "limits": "There is no silicon channel, gate metal or fixed charge, and the layer was put at the interface by hand. The potentials have no explicit long-range electrostatics. PET-MAD's energies favour large dipoles more than r²SCAN's do, so it probably exaggerates differences between layers. The slab's free faces can set its gap. The melt's height is fixed by an assumed volume for each oxide, which the added thickness mostly repeats.", "note": "This is one small glass. Its step scatters from glass to glass by 0.6 to 1.2 V, depending on the layer, so only the mean of many is a prediction. A state's shares are as our DFT code divides it among the atoms, and another division would give other shares.", "caution": "Some of these results are doubtful; see the notes after them.", "zero_of_the_shifts": "The blank only adds HfO₂ to HfO₂, which should shift nothing, yet its vacuum step lies 0.26 ± 0.05 V from that of the stack with no layer, for an unknown cause. So the zero of these shifts is unsure by about that much, and those from the blank were mostly more negative than the measured ones.", "threshold_shift_of_all_cells_V": {"mean": -0.592, "standard_error": 0.069, "cells": 128, "mean_from_the_stack_with_no_layer": -0.327}, "r2SCAN": {"vacuum_step_hafnia_less_silica_eV": -0.776, "slab_gap_eV": 3.7, "highest_filled_state_shares": {"O": 0.95, "Si": 0.0, "Hf": 0.01, "Dy": 0.02, "Nd": 0.01}, "lowest_empty_state_shares": {"O": 0.46, "Si": 0.0, "Hf": 0.38, "Dy": 0.15, "Nd": 0.0}, "threshold_shift_V": -0.192, "largest_force_left_eV_per_angstrom": 0.09, "dopants": {"Dy": {"effective_coordination_number": 5.41, "oxygen_bond_angstrom": 2.267, "share_of_its_oxygens_on_Si": 0.32, "share_of_its_oxygens_on_Hf": 0.64}, "Nd": {"effective_coordination_number": 5.42, "oxygen_bond_angstrom": 2.398, "share_of_its_oxygens_on_Si": 0.59, "share_of_its_oxygens_on_Hf": 0.41}}, "Si_O_Si_bridges": 41, "oxygens_on_one_Si": 15, "O_O_bonds": 0}, "structure_from_the_learned_potentials": {"cell_angstrom": [10.5, 10.5, 30.0], "elements": "O O O Si O O Si O O Si Si Si O O Si Si O Si O Si O Si Si Si O O Si O Si O O O Si Si O O Si O O Si O O Si O O O O O O O O O O Si O Si Si O O Si O O O O O O O O Si O O O O Hf Hf O O O O O O O O Hf Hf O O Hf O O O Hf O O O O Hf Hf O O O O Hf O Hf O O O Hf O Hf Hf O O O O O Hf Hf Hf O O O Hf Hf O O Hf O Hf O O O Hf O Hf O O O O Hf O Hf O O Dy O O Nd O O Nd Dy Nd O Dy O O Nd O O Dy O O", "tags": "01101111001111000100001000001101110101111011110100001100111001111000101021211221222121121211111111222211122221221211122112212211122222112112221111111111111111111111", "positions_angstrom": [[9.99, 1.163, 5.666], [7.293, 0.4, 11.949], [5.193, 3.464, 14.544], [6.334, 0.602, 7.456], [10.415, 8.292, 9.645], [6.683, 7.598, 12.394], [9.815, 4.188, 10.98], [0.37, 5.127, 10.124], [8.33, 4.993, 8.159], [7.31, 4.896, 9.423], [10.191, 1.502, 9.501], [4.43, 9.078, 9.956], [7.882, 8.767, 10.333], [10.334, 2.678, 10.662], [10.016, 8.405, 8.047], [2.273, 7.023, 7.276], [2.165, 5.665, 6.378], [7.552, 7.382, 11.07], [5.89, 4.426, 8.742], [10.462, 2.546, 6.456], [2.137, 4.033, 8.448], [7.879, 7.685, 6.233], [2.247, 1.01, 13.043], [8.198, 4.75, 6.542], [9.816, 9.944, 7.546], [5.176, 10.099, 6.904], [4.969, 8.501, 7.126], [7.59, 0.715, 6.438], [9.313, 5.052, 14.045], [6.901, 6.3, 10.078], [8.616, 7.689, 7.671], [2.324, 1.837, 11.579], [2.869, 6.824, 11.607], [10.332, 8.011, 11.261], [2.608, 6.528, 8.801], [8.23, 4.136, 10.524], [9.007, 10.452, 6.221], [0.936, 1.032, 13.963], [2.824, 5.34, 10.914], [7.316, 10.3, 10.413], [2.377, 10.082, 12.142], [3.49, 7.952, 6.682], [5.377, 5.968, 18.07], [9.105, 6.876, 11.489], [8.881, 0.755, 10.077], [5.526, 0.842, 15.324], [8.546, 9.016, 5.469], [9.741, 4.206, 12.633], [6.987, 0.029, 8.821], [0.841, 7.789, 7.326], [8.214, 6.169, 5.699], [1.482, 3.083, 6.095], [3.763, 7.99, 10.94], [4.527, 2.082, 14.988], [6.249, 7.796, 6.388], [5.566, 3.624, 7.344], [1.936, 5.203, 9.564], [7.825, 5.682, 14.03], [0.931, 0.496, 9.81], [2.477, 4.132, 6.863], [10.492, 2.224, 8.038], [8.463, 1.054, 14.82], [5.585, 9.813, 10.776], [3.332, 10.261, 9.663], [3.527, 6.649, 13.048], [5.664, 2.043, 7.656], [4.088, 3.887, 6.715], [4.992, 8.235, 8.715], [2.269, 0.43, 10.689], [6.736, 4.058, 6.295], [1.3, 7.362, 11.755], [9.41, 3.754, 6.112], [3.816, 0.425, 22.517], [8.408, 1.218, 19.283], [2.404, 5.682, 23.002], [9.008, 9.138, 15.551], [2.162, 9.122, 20.932], [9.025, 2.183, 24.481], [9.026, 9.179, 24.483], [1.013, 5.093, 17.069], [1.289, 0.432, 22.716], [6.54, 3.934, 22.717], [0.967, 9.183, 24.528], [0.812, 6.99, 17.951], [10.32, 0.432, 24.109], [3.503, 0.65, 18.872], [2.746, 5.755, 20.832], [2.405, 9.182, 23.002], [6.577, 8.792, 14.672], [9.026, 5.684, 24.484], [10.447, 7.986, 19.526], [8.695, 7.01, 19.857], [7.781, 2.261, 20.939], [5.192, 7.145, 19.233], [7.616, 5.621, 20.889], [5.169, 3.004, 20.201], [3.473, 7.682, 20.367], [7.014, 3.904, 20.066], [9.068, 7.426, 22.524], [3.775, 9.18, 24.475], [9.068, 0.428, 22.526], [0.966, 2.183, 24.53], [4.574, 0.828, 20.462], [8.091, 9.034, 20.649], [2.844, 4.225, 16.855], [6.541, 0.434, 22.716], [3.815, 3.929, 22.518], [1.287, 3.932, 22.714], [5.068, 7.432, 24.104], [1.489, 0.049, 17.378], [7.656, 9.183, 23.009], [2.403, 2.183, 23.001], [10.378, 0.837, 19.808], [6.214, 2.182, 24.53], [5.834, 9.531, 17.37], [7.651, 7.636, 18.426], [0.179, 2.302, 17.399], [5.068, 0.431, 24.102], [10.32, 3.932, 24.108], [9.741, 4.029, 17.301], [2.676, 2.097, 20.866], [1.29, 7.431, 22.716], [6.541, 7.434, 22.718], [3.378, 3.93, 20.233], [5.068, 3.932, 24.103], [6.215, 5.682, 24.531], [9.913, 9.136, 12.355], [7.225, 10.231, 15.912], [6.562, 4.953, 18.432], [7.655, 2.183, 23.008], [3.773, 2.18, 24.472], [3.775, 5.683, 24.473], [0.968, 5.681, 24.528], [10.32, 7.431, 24.108], [6.44, 0.57, 19.563], [1.574, 1.424, 18.781], [3.817, 7.428, 22.517], [8.324, 3.1, 18.6], [2.178, 3.362, 18.722], [9.065, 3.93, 22.526], [7.655, 5.683, 23.01], [6.215, 9.184, 24.53], [6.413, 9.011, 19.163], [2.6, 7.564, 18.567], [9.635, 5.69, 18.576], [10.299, 0.329, 16.015], [3.062, 5.502, 15.413], [3.328, 8.842, 14.757], [9.235, 1.194, 12.71], [10.289, 6.348, 14.162], [1.074, 8.007, 16.362], [5.388, 5.717, 14.415], [1.869, 7.13, 14.517], [3.452, 9.357, 16.924], [9.423, 4.08, 15.352], [10.427, 9.57, 20.992], [3.652, 1.303, 13.779], [3.421, 2.434, 16.163], [5.025, 9.475, 13.217], [4.035, 4.971, 18.345], [8.423, 0.264, 17.564], [8.512, 7.895, 13.886], [4.826, 9.277, 20.477], [5.365, 6.494, 16.576]]}, "structure_after_r2SCAN": {"cell_angstrom": [10.5, 10.5, 30.0], "elements": "O O O Si O O Si O O Si Si Si O O Si Si O Si O Si O Si Si Si O O Si O Si O O O Si Si O O Si O O Si O O Si O O O O O O O O O O Si O Si Si O O Si O O O O O O O O Si O O O O Hf Hf O O O O O O O O Hf Hf O O Hf O O O Hf O O O O Hf Hf O O O O Hf O Hf O O O Hf O Hf Hf O O O O O Hf Hf Hf O O O Hf Hf O O Hf O Hf O O O Hf O Hf O O O O Hf O Hf O O Dy O O Nd O O Nd Dy Nd O Dy O O Nd O O Dy O O", "tags": "01101111001111000100001000001101110101111011110100001100111001111000101021211221222121121211111111222211122221221211122112212211122222112112221111111111111111111111", "positions_angstrom": [[9.99, 1.163, 5.666], [7.478, 0.418, 11.926], [5.71, 3.594, 14.173], [6.334, 0.602, 7.456], [10.462, 8.318, 9.606], [6.851, 7.547, 12.479], [9.874, 4.18, 10.976], [0.391, 5.11, 10.077], [8.33, 4.993, 8.159], [7.31, 4.896, 9.423], [10.272, 1.489, 9.486], [4.523, 9.06, 9.996], [7.938, 8.757, 10.346], [10.365, 2.638, 10.692], [10.016, 8.405, 8.047], [2.273, 7.023, 7.276], [2.165, 5.665, 6.378], [7.674, 7.378, 11.114], [5.89, 4.426, 8.742], [10.462, 2.546, 6.456], [2.137, 4.033, 8.448], [7.879, 7.685, 6.233], [2.666, 1.209, 12.868], [8.198, 4.75, 6.542], [9.816, 9.944, 7.546], [5.176, 10.099, 6.904], [4.969, 8.501, 7.126], [7.59, 0.715, 6.438], [9.788, 5.137, 14.033], [6.977, 6.299, 10.132], [8.616, 7.689, 7.671], [2.687, 1.951, 11.36], [3.016, 6.741, 11.562], [10.517, 8.002, 11.194], [2.608, 6.528, 8.801], [8.286, 4.15, 10.52], [9.007, 10.452, 6.221], [1.357, 1.314, 13.779], [2.904, 5.265, 10.854], [7.425, 10.31, 10.39], [2.639, 10.222, 12.075], [3.49, 7.952, 6.682], [6.401, 6.02, 17.881], [9.253, 6.935, 11.508], [8.986, 0.686, 10.0], [6.087, 0.972, 15.027], [8.546, 9.016, 5.469], [9.988, 4.269, 12.604], [6.987, 0.029, 8.821], [0.841, 7.789, 7.326], [8.214, 6.169, 5.699], [1.482, 3.083, 6.095], [3.907, 7.941, 10.956], [5.095, 2.231, 14.716], [6.249, 7.796, 6.388], [5.566, 3.624, 7.344], [1.96, 5.197, 9.554], [8.311, 5.781, 14.08], [1.057, 0.547, 9.827], [2.477, 4.132, 6.863], [10.492, 2.224, 8.038], [9.023, 1.375, 14.705], [5.682, 9.82, 10.806], [3.455, 10.233, 9.574], [3.7, 6.435, 12.961], [5.664, 2.043, 7.656], [4.088, 3.887, 6.715], [4.992, 8.235, 8.715], [2.468, 0.494, 10.593], [6.736, 4.058, 6.295], [1.469, 7.349, 11.598], [9.41, 3.754, 6.112], [4.961, 0.521, 22.381], [9.381, 1.244, 19.177], [3.549, 5.778, 22.866], [9.724, 9.44, 15.25], [3.278, 9.22, 20.799], [10.17, 2.279, 24.346], [10.172, 9.275, 24.347], [1.889, 5.17, 16.965], [2.434, 0.528, 22.581], [7.685, 4.029, 22.581], [2.112, 9.279, 24.393], [1.789, 7.002, 17.997], [11.465, 0.527, 23.973], [4.389, 0.673, 18.675], [3.853, 5.847, 20.702], [3.55, 9.277, 22.866], [7.251, 9.085, 14.521], [10.17, 5.779, 24.348], [11.51, 8.014, 19.566], [9.676, 7.2, 19.797], [8.856, 2.335, 20.813], [6.228, 7.252, 19.0], [8.666, 5.724, 20.771], [6.212, 3.086, 20.032], [4.567, 7.763, 20.219], [8.057, 3.99, 19.959], [10.213, 7.522, 22.389], [4.92, 9.275, 24.339], [10.213, 0.523, 22.39], [2.111, 2.278, 24.394], [5.518, 0.898, 20.259], [9.175, 9.225, 20.515], [3.743, 4.362, 16.799], [7.686, 0.53, 22.581], [4.96, 4.025, 22.383], [2.432, 4.028, 22.578], [6.213, 7.528, 23.968], [2.403, 0.251, 16.938], [8.801, 9.279, 22.874], [3.548, 2.279, 22.866], [11.424, 0.842, 19.527], [7.359, 2.278, 24.394], [6.596, 9.676, 17.196], [8.728, 7.832, 18.28], [1.056, 2.464, 17.214], [6.213, 0.527, 23.966], [11.465, 4.027, 23.972], [10.572, 4.184, 17.234], [3.791, 2.181, 20.756], [2.435, 7.527, 22.58], [7.686, 7.529, 22.583], [4.427, 4.004, 20.1], [6.213, 4.027, 23.967], [7.36, 5.777, 24.395], [10.168, 9.191, 12.244], [7.922, 10.5, 15.724], [7.61, 5.063, 18.33], [8.8, 2.279, 22.873], [4.918, 2.276, 24.337], [4.92, 5.779, 24.338], [2.113, 5.776, 24.393], [11.465, 7.527, 23.972], [7.404, 0.685, 19.411], [2.515, 1.519, 18.423], [4.962, 7.523, 22.382], [9.288, 3.137, 18.504], [3.14, 3.463, 18.626], [10.21, 4.026, 22.39], [8.8, 5.778, 22.875], [7.36, 9.28, 24.394], [7.387, 9.152, 18.891], [3.623, 7.67, 18.441], [10.58, 5.793, 18.561], [11.004, 0.621, 15.819], [3.902, 5.756, 15.474], [4.016, 8.756, 14.651], [9.596, 1.011, 12.585], [10.804, 6.418, 14.09], [1.785, 8.084, 16.463], [5.904, 5.874, 14.191], [2.436, 7.116, 14.607], [4.234, 9.354, 16.806], [10.053, 4.222, 15.351], [11.558, 9.714, 20.882], [4.098, 1.431, 13.591], [4.133, 2.59, 16.0], [5.558, 9.719, 13.201], [5.062, 5.031, 18.219], [9.206, 0.401, 17.396], [9.002, 7.956, 13.879], [5.876, 9.366, 20.294], [6.36, 6.484, 16.373]]}, "notes_on_the_results": {"known_limit": "Where our DFT code holds a lanthanide's 4f shell in the core, it uses pslibrary's PAW files with an added f projector. That projector was set by agreement with VASP, so a repeat in VASP isn't wholly independent. "}, "run_times": ["melt and quench of 2 cells with the learned potential PET-MAD, 64 runs (164 atoms): 3,372 to 6,911 s each on 4 vCPUs (AMD EPYC).", "r²SCAN relaxation in our DFT code, 128 runs (164 atoms): 130 to 1,704 s each on 16 vCPUs (AMD EPYC, Intel Xeon).", "HSE06 single point in our DFT code, 4 runs (164 atoms): 450 to 790 s each on 16 vCPUs (AMD EPYC)."]}